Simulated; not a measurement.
{"formula": "AcAs", "space_group": "Fm-3m", "property": "effective masses", "method": {"name": "r²SCAN+rVV10 without spin–orbit coupling or phonons, as the bare bands' conductivity masses, averaged over each edge's carriers at 300 K", "program": "The DFT code and BoltzTraP2 26.3.1"}, "notes": ["The distance to the next band is the least at one k-point, among the states within 0.1 eV of the edge.", "Spin–orbit coupling on its heavy atoms can change the masses markedly.", "Spin–orbit coupling splits a degenerate valence top, and in our tests on nine cubic crystals made the holes' density-of-states mass 1.8 times lighter.", "The remaining notes are on the crystal's structure and ground state.", "With spin–orbit coupling a gap in r²SCAN+rVV10 is usually too narrow, so it needn't be nearer the real one than the gap without."], "caution": "Some of these results are doubtful; see the notes after them.", "values": {"electron_mass_mₑ": 0.18, "electron_density_of_states_mass_mₑ": 0.55, "effective_density_of_conduction_states_at_300_K_per_cm3": 1e+19, "conduction_bottom_at": "X", "distance_to_the_next_conduction_band_eV": 4.02, "hole_mass_mₑ": 0.38, "hole_density_of_states_mass_mₑ": 1.0, "effective_density_of_valence_states_at_300_K_per_cm3": 2.6e+19, "valence_top_at": "Γ", "distance_to_the_next_valence_band_eV": 0.0}, "structure": {"cell": {"a": 6.417}, "sites": [["Ac", "4a", 0, 0, 0], ["As", "4b", 0.5, 0.5, 0.5]], "relaxed_in": "r²SCAN+rVV10", "starting_structure": "a calculated one, made by putting other elements into a structure from the Materials Project or the Crystallography Open Database and relaxing it with the learned potential PET-OMat"}, "ground_state": {"method": "r²SCAN+rVV10", "program": "dft", "energy_above_hull_meV_per_atom": 0, "magnetic_order": "none"}, "notes_on_the_results": {"notes": ["Three bands meet at the valence top, to within 5 meV.", "The remaining notes are on the crystal's structure and ground state.", "In r²SCAN+rVV10, a gap as narrow as this crystal's is often half the real one, or less."], "on_the_method": {"known_error": "Spin–orbit coupling takes much of this crystal's gap, so these masses can be far off, which our tests don't cover."}}, "run_times": {"this_property": ["r²SCAN+rVV10 single point with band energies, 6 runs (2 atoms, 7×7×7 k-mesh): from 6 s (bands at 35 k-points) to 15 s (bands at 320 k-points) on 4 vCPUs (Intel Xeon), summing to 59 s.", "BoltzTraP2, band interpolation and Boltzmann transport (2 atoms, 4 bands, 479 irreducible k-points): 24 s on 4 vCPUs (Intel Xeon).", "Together these used 5.5 vCPU-minutes."]}}